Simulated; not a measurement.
{"formula": "ScPSe2S2", "space_group": "P-1", "property": "orbital make-up of the electronic states", "method": {"name": "r²SCAN+rVV10, with Löwdin's projections of the states", "program": "our DFT code", "known_error": "In our tests on 61 crystals, our DFT code and VASP agreed within 0.05 eV on a centre and 1 point on a share nine times in ten, but another choice of orbitals often changes a share by 10 to 60% of itself, and typically moves a centre by 0.1 eV, or by 0.3 for an early metal's d and 0.7 for a metal's p."}, "notes": ["Our DFT code projects the states on free atoms' orbitals, made orthogonal by Löwdin's method, and our own script averages over energy, so counts and shares are approximate.", "A shell's centre is the mean energy of the middle 80% of its filled states, over all its element's atoms, and its marks are the means around their 10% and 90% points. Its count includes its share of the bonds, so a formally empty shell has one too.", "Energies are from the valence-band top, and states are counted down to −17 eV. A shell may have gaps between its marks, so its centre is a mean and needn't be a level. Weight in a distant band can pull a mark far out, and the centre too.", "The shares of the highest filled and the lowest empty state are means over any states that are degenerate with them. Those within 0.3 eV can differ, since a flatter band nearby can outweigh that state.", "The rest of the states lies in shells that aren't named, such as most elements' outer s, or in no orbital, as between the atoms. Most metals' empty p shells aren't projected on, so their neighbours' counts and shares take in part of that weight.", "The d shell of Sc is wide enough to take in part of the neighbours' states, so its weight in the filled states can be too high.", "These states are calculated without spin–orbit coupling, which would split Se 4p.", "The remaining notes are on the crystal's structure and ground state.", "The gap in r²SCAN+rVV10 is typically 20 to 30% too narrow, by our tests."], "structure": {"cell": {"a": 6.297, "b": 6.659, "c": 6.707, "alpha": 84.71, "beta": 87.87, "gamma": 83.47}, "sites": [["Sc", "2i", 0.2034, 0.1943, 0.0635], ["P", "2i", 0.3088, 0.7665, 0.8063], ["Se", "2i", 0.1028, 0.5293, 0.7578], ["Se", "2i", 0.3955, 0.7742, 0.1227], ["S", "2i", 0.0914, 0.0204, 0.7479], ["S", "2i", 0.4222, 0.2476, 0.3646]], "relaxed_in": "r²SCAN+rVV10", "starting_structure": "a calculated one from the Open Quantum Materials Database"}, "values": {"filled_shells": {"Sc 3d": {"electrons_per_atom": 1.6, "centre_eV": -2.31, "lower_mark_eV": null, "upper_mark_eV": -0.6}, "P 3p": {"electrons_per_atom": 2.9, "centre_eV": null, "lower_mark_eV": null, "upper_mark_eV": -4.0}, "Se 4p": {"electrons_per_atom": 4.5, "centre_eV": -2.26, "lower_mark_eV": -5.6, "upper_mark_eV": -0.5}, "S 3p": {"electrons_per_atom": 4.5, "centre_eV": -2.69, "lower_mark_eV": -5.9, "upper_mark_eV": -0.8}}, "shares_within_0.3_eV_of_the_valence_band_top_percent": {"Se 4p": 62, "S 3p": 29, "Sc 3d": 7, "P 3p": 1, "the rest": 3}, "shares_within_0.3_eV_of_the_conduction_band_bottom_percent": {"Sc 3d": 52, "S 3p": 13, "Se 4p": 12, "P 3p": 1, "the rest": 22}, "shares_of_the_highest_filled_state_percent": {"Se 4p": 65, "S 3p": 23, "Sc 3d": 8, "P 3p": 1, "the rest": 3}, "shares_of_the_lowest_empty_state_percent": {"Sc 3d": 49, "S 3p": 13, "Se 4p": 11, "P 3p": 1, "the rest": 25}}, "ground_state": {"method": "r²SCAN+rVV10", "program": "our DFT code", "energy_above_hull_meV_per_atom": 3, "magnetic_order": "none"}, "notes_on_the_results": {"notes": ["Part of P 3p lies far down, among the s bands, which pull its lower mark down to −13.1 eV, and can pull its centre too, which comes out at −7.32 eV, so neither is given as a value.", "Part of Sc 3d lies far down, among the s bands, which pull its lower mark down to −8.9 eV, so that isn't given as a value."]}, "run_times": {"this_property": ["Our DFT code, r²SCAN+rVV10 single point with density of states (12 atoms, 4×4×4 k-mesh, 9×9×9 k-mesh for the density of states): 40 s on 16 vCPUs (AMD EPYC)."]}}